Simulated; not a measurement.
{"formula": "Zr10RhSnSb4", "space_group": "I422", "property": "Mössbauer parameters", "of": {"nucleus": "121Sb"}, "method": {"name": "r²SCAN", "program": "dft", "known_error": "In our tests its isomer shifts missed 16 measured ones by 0.5 mm/s on average, and its quadrupole couplings missed 83 measured ones of various elements, three of them Sb's, by 10% in the median."}, "notes": ["The parameters are for atoms at rest. Velocities are for the γ ray of 37.13 keV. The coupling is eQVzz, for the ground level's tabulated quadrupole moment Q of −543 mb (Stone, IAEA, INDC(NDS)-0833, 2021).", "The isomer shift is against InSb, from the density at the nucleus by a straight line that is fitted to the measured shifts of 16 sites. In our tests that line put InSb itself at +0.47 mm/s, and not at zero. How well it ranks similar crystals hasn't been tested.", "Spin–orbit coupling is left out, which can move the gradients at and beside Sn and Sb. In our tests it moved some heavy elements' by next to nothing, and Bi's in Bi₂Se₃ by over half.", "Where the asymmetry is near 1, the signs and Vzz's axis say little."], "structure": {"cell": {"a": 11.17, "c": 5.588}, "sites": [["Zr", "4c", 0, 0.5, 0], ["Zr", "16k", 0.0772, 0.2167, 0.2441], ["Rh", "2a", 0, 0, 0], ["Sn", "2b", 0, 0, 0.5], ["Sb", "8j", 0.163, 0.663, 0.25]], "relaxed_in": "r²SCAN", "starting_structure": "a calculated one, made by putting other elements into a structure from the Materials Project or the Crystallography Open Database and relaxing it with the learned potential PET-OMat"}, "values": {"sites": {"Sb": {"isomer_shift_mm_per_s": 2.22, "quadrupole_coupling_mm_per_s": -5.39, "Vzz_1e21_V_per_m2": 12.3, "asymmetry": 0.83, "Vzz_axis": "at 62° to its shortest bond (to Zr)"}}}, "ground_state": {"method": "r²SCAN", "program": "dft", "energy_above_hull_meV_per_atom": 24, "magnetic_order": "none"}, "notes_on_the_results": {"notes": ["By Löwdin's projections, Sb's valence shell holds 1.47 s and 3.75 p electrons, of which the p orbital along the axis of Vzz holds 1.22 electrons, and the two across it 1.27 each on average. These counts move charge from anions to cations, so they compare only between sites with like neighbours, and to about 0.03 electron. In our tests an imbalance of under 0.2 electron followed the gradient poorly. In a few test crystals an s electron was worth about −19 mm/s of shift, and a p electron +1."]}, "run_times": {"this_property": ["r²SCAN single point with electric field gradients, 2 runs (16 atoms): 25 s (320 k-points) and 29 s (648 k-points) on 16 vCPUs (AMD EPYC).", "r²SCAN single point (16 atoms, 320 k-points): 22 s on 16 vCPUs (AMD EPYC).", "Together these used 20 vCPU-minutes."]}}